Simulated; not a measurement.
{"formula": "LaPt2In5", "space_group": "Immm", "property": "relaxed structure and formation energy", "method": {"name": "r²SCAN", "program": "our DFT code", "known_error": "On alloys and other crystals with few anions or none in our tests, it missed measured formation enthalpies by 0.05 eV per atom and volumes by 1.5% on average. Its competing phases and elements may have used any of our builds. Put on one zero, their energies agreed within 0.13 meV per atom in nine of ten, but about one magnetic run in fifty ended in another state."}, "notes": ["A learned potential took the relaxation's first steps, and DFT finished it. No distortion of lower symmetry was looked for, except any that an order of spins or orbitals brings, so the crystal may be unstable against one.", "The values with spin–orbit coupling rest on a further run, with no atom moved. All the others leave it out. In our tests on six compounds, our DFT code and VASP differed by 0.01 eV per atom on average in the coupling's effect on the formation energy.", "The hull is built from a list of measured and predicted phases of these elements, in the same method. Most of those were relaxed by a learned potential and then loosely by DFT, which in a few left the potential's cell as it was.", "In our tests the cohesive energies of 22 transition metals missed by 0.4 eV per atom on average, and a compound carries its elements' errors in proportion.", "The states at the Fermi level are averaged over about 0.1 eV.", "A label such as In1 counts that element's sites, in the structure's order.", "The formation energy is relative to double hcp La, fcc Pt and tetragonal In.", "Our list of phases has no other structure of this formula, so none was compared."], "structure": {"cell": {"a": 4.333, "b": 8.181, "c": 10.377}, "sites": [["La", "2a", 0, 0, 0], ["Pt", "4j", 0.5, 0, 0.2415], ["In", "2d", 0.5, 0, 0.5], ["In", "8l", 0, 0.1906, 0.3469]], "relaxed_in": "r²SCAN", "before_relaxation": {"source": "a calculated one from the Alexandria database", "space_group": "Immm", "cell": {"a": 4.336, "b": 8.323, "c": 10.399}, "sites": [["La", "2a", 0, 0, 0], ["Pt", "4j", 0.5, 0, 0.2365], ["In", "2d", 0.5, 0, 0.5], ["In", "8l", 0, 0.1902, 0.3468]]}}, "values": {"formation_energy_eV_per_atom": -0.673, "energy_above_hull_meV_per_atom": 51, "cohesive_energy_eV_per_atom": 4.08, "band_gap_eV": 0.0, "states_at_fermi_level_per_eV_per_atom": 0.33, "unenhanced_sommerfeld_coefficient_mJ_per_K2_per_mol_of_atoms": 0.77, "density_g_per_cm3": 9.96, "volume_Å3_per_atom": 22.99, "magnetic_order": "none", "formation_energy_with_spin_orbit_eV_per_atom": -0.661, "band_gap_with_spin_orbit_eV": 0.0, "states_at_fermi_level_with_spin_orbit_per_eV_per_atom": 0.33, "dimensions_of_bonding": 3, "is_polar": false, "nearest_neighbours_Å": {"Pt–In": 2.68, "La–Pt": 3.31}, "neighbours": {"La": "4 Pt at 3.31 Å and 8 In at 3.69 Å", "Pt": "7 In (1 at 2.68, 2 at 2.69 and 4 at 2.89 Å) and 2 La at 3.31 Å", "In1": "2 Pt at 2.68 Å (180° apart) and 8 In at 3.11 Å", "In2": "3 Pt (1 at 2.69 and 2 at 2.89 Å), 6 In (4 at 3.11, 1 at 3.12 and 1 at 3.18 Å) and 2 La at 3.69 Å"}, "lowest_mixture_of_other_formulas": [{"formula": "LaPt2In4", "space_group": "Pnma", "share_of_atoms": 0.438, "formation_energy_eV_per_atom": -0.797, "structure_is_from": "Alexandria"}, {"formula": "LaPtIn4", "space_group": "Cmcm", "share_of_atoms": 0.375, "formation_energy_eV_per_atom": -0.697, "structure_is_by_analogy": true}, {"formula": "PtIn2", "space_group": "Fm-3m", "share_of_atoms": 0.188, "formation_energy_eV_per_atom": -0.608, "structure_is_from": "the Materials Project"}], "energy_above_that_mixture_meV_per_atom": 51}, "notes_on_the_results": {"notes": ["No lower state came from starting with parallel spins."]}, "run_times": {"relaxation_and_ground_state": ["The learned potential PET-MAD, first guess at the structure, which DFT may not use (8 atoms): 10 s on 4 vCPUs (AMD EPYC).", "Our DFT code, r²SCAN single point, 5 runs (8 atoms): from 7 s (192 k-points, light settings) to 16 s (540 k-points) on 4 vCPUs (AMD EPYC), summing to 58 s.", "Our DFT code, r²SCAN relaxation (8 atoms, 288 k-points, 5 steps): 13 s on 16 vCPUs (AMD EPYC).", "Our DFT code, r²SCAN single point with band energies (8 atoms, 288 k-points, bands at 192 k-points): 10 s on 16 vCPUs (Intel Xeon).", "Our DFT code, r²SCAN single point with density of states (8 atoms, 135 k-points, 1,080-point k-mesh for the density of states): 10 s on 16 vCPUs (AMD EPYC).", "Our DFT code, r²SCAN+SOC single point with density of states (8 atoms, 135 k-points, 1,080-point k-mesh for the density of states): 21 s on 16 vCPUs (AMD EPYC).", "Together these used 19 vCPU-minutes."]}}